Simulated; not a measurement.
{"formula": "FeGe2", "space_group": "I4/mcm", "property": "relaxed structure and ground state", "method": {"name": "BLYP", "program": "dft", "in_general": "The crystal is relaxed with density functional theory in a plane-wave PAW code, using BLYP, a GGA functional, with spin. DFT starts from a learned potential's guess (PET-MAD or PET-OMat) where that lies near the starting structure, and from the starting structure too where the guess goes far. A few collinear magnetic orders are tried wherever a moment survives, and the relaxation keeps the starting symmetry unless such an order lowers it. All this is at 0 K, for perfectly ordered crystals, without zero-point energy, spin–orbit coupling, a Hubbard U or long-range dispersion forces."}, "values": {"volume_Å3_per_atom": 15.54, "density_g_per_cm3": 7.16, "formation_energy_eV_per_atom": 0.157, "band_gap_eV": 0.0, "magnetic_order": "antiferromagnetic", "net_spin_moment_μB_per_formula_unit": 0.0, "largest_atomic_spin_moment_μB": 1.68}, "structure": {"cell": {"a": 6.063, "c": 5.074}, "sites": [["Fe", "4a", 0, 0, 0.25], ["Ge", "8h", 0.1557, 0.6557, 0]], "relaxed_in": "BLYP", "starting_structure": "a calculated one from the Materials Project", "before_relaxation": {"space_group": "I4/mcm", "cell": {"a": 5.919, "c": 4.903}, "sites": [["Fe", "4a", 0, 0, 0.25], ["Ge", "8h", 0.1549, 0.6549, 0]]}}, "notes_on_the_results": {"notes": ["Relaxed FeGe₂: space group I4/mcm, 6 atoms in the primitive cell, 15.54 Å³ per atom, 7.16 g/cm³", "Neighbours: Fe has 2 Fe at 2.54 Å and 8 Ge at 2.62 Å. Ge has 4 Fe at 2.62 Å and 3 Ge (1 at 2.67 and 2 at 3.01 Å).", "Formation energy: 0.157 eV per atom, from ferromagnetic bcc Fe (space group Im-3m) and Ge (space group Fd-3m).", "Magnetism: antiferromagnetic, with no net moment. Spins are parallel out to 2.54 Å, and opposed in 3/4 of the Fe–Fe pairs at 4.29 Å and in 3/4 at 4.98 Å. The moments within atomic spheres, whose radii are about 0.4 of each atom's shortest bond and so grow with it, are Fe ±1.68; Ge ±0.04 and 0.00 μB.", "This is the lowest state found from 17 collinear starts. On the structure relaxed from parallel spins, rougher runs with fewer k-points give the states these energies in meV per Fe, by the share of Fe–Fe pairs that are opposed: this order (none at 2.54 Å, 3/4 at 4.29 Å and half at 6.06 Å), −18.9; none at 2.54 Å, all at 4.29 Å and none at 6.06 Å, −13.9; none at 2.54 Å, half at 4.29 Å and half at 6.06 Å, −11.0; none at 2.54 Å, half at 4.29 Å and all at 6.06 Å, −10.3; parallel, 0; all at 2.54 Å, all at 4.29 Å and none at 6.06 Å, +145. With the full k-points, and relaxed only where that promised a gain, this state lies 18.7 meV per Fe below parallel spins. Relaxing this order promised next to no gain, so its structure is the one to which the parallel start relaxed. The list leaves out further states, from +39 up.", "Band gap (BLYP): none, as the valence and conduction bands overlap, by at least 0.43 eV. The density of states at the Fermi level, averaged over about 0.1 eV, is 0.29 per eV per atom."]}, "run_times": {"this_calculation": ["BLYP single point, 20 runs: from 3 s (6 atoms, 7×7×7 k-mesh, light settings) to 32 s (24 atoms, 96 k-points, spin-polarised, light settings) on 4 vCPUs, summing to 3.5 min.", "BLYP single point, 7 runs (spin-polarised): from 6 s (12 atoms, 180 k-points, light settings) to 46 s (24 atoms, 384 k-points) on 16 vCPUs, summing to 2.1 min.", "BLYP relaxation, 2 runs (6 atoms, 5 steps): 9 s (8×8×8 k-mesh, spin-polarised) and 9 s (360 k-points) on 4 vCPUs (AMD EPYC).", "BLYP relaxation, 3 runs (spin-polarised): from 7 s (12 atoms, 180 k-points, 6 steps) to 21 s (24 atoms, 100 k-points, 6 steps) on 16 vCPUs, summing to 40 s.", "BLYP single point (6 atoms, 7×7×7 k-mesh, spin-polarised, light settings): 18 s on 4 vCPUs (Intel Xeon).", "BLYP single point with band energies, 3 runs (24 atoms, 384 k-points, spin-polarised): from 45 s (bands at 35 k-points) to 53 s (bands at 40 k-points) on 16 vCPUs, summing to 2.5 min.", "Together these used 99 vCPU-minutes."]}}